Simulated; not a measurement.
{"formula": "YAsO4", "space_group": "I4_1/a", "property": "spin–orbit splittings at the band edges", "method": {"name": "r²SCAN with spin–orbit coupling", "program": "dft", "known_error": "In our tests on 11 semiconductors with no atom heavier than tellurium, r²SCAN's split-off energies were typically 5% under the measured ones (in Carrier and Wei, arXiv:cond-mat/0403409), while its gaps are usually too narrow, and its spin splittings have had only one test against measurement (Sakano et al., arXiv:1205.3005)."}, "notes": ["The bands, and so the gap, were made self-consistent with spin–orbit coupling, with no atom moved.", "The crystal has an inversion, which with time reversal keeps every level twofold, so no band's spins are split.", "The remaining notes are on the crystal's structure and ground state.", "The gap in r²SCAN is typically 20 to 30% too narrow, by our tests."], "caution": "The crystal's structure or ground state is in some doubt; see the notes after the results.", "values": {"r²SCAN_gap_without_the_coupling_eV": 4.91, "r²SCAN_gap_with_the_coupling_eV": 4.91, "valence_top_at": "Γ", "conduction_bottom_at": "Γ", "valence_spin_splitting_meV": 0, "valence_spin_splitting_coefficient_α_eV_Å": 0, "conduction_spin_splitting_meV": 0, "conduction_spin_splitting_coefficient_α_eV_Å": 0}, "structure": {"origin_choice": 2, "cell": {"a": 4.996, "c": 11.217}, "sites": [["Y", "4a", 0, 0.25, 0.125], ["As", "4b", 0, 0.25, 0.625], ["O", "16f", 0.1463, 0.0006, 0.2962]], "relaxed_in": "r²SCAN", "starting_structure": "a calculated one from the Open Quantum Materials Database"}, "ground_state": {"method": "r²SCAN", "program": "dft", "energy_above_hull_meV_per_atom": 7, "magnetic_order": "none"}, "notes_on_the_results": {"notes": ["Without the coupling, neither edge is a threefold level that lies clear of the other bands, so no split-off energy is given.", "The remaining notes are on the crystal's structure and ground state.", "The crystal lies 7 meV per atom above another structure of this formula, one from the Materials Project in space group I4_1/amd."]}, "run_times": {"this_property": ["r²SCAN+SOC single point with band energies (12 atoms, 75 k-points, with a search for the band edges over many further k-points): 9 s on 16 vCPUs (AMD EPYC)."]}}